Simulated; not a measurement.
{"material": "P-3m1 Ta₂C(0001) on Im-3m Ta(111)", "family": "joints between two conductors", "design": {"substrate": "Ta", "film": "Ta2C", "fit": 1}, "method": "One abrupt interface between two stoichiometric slabs in vacuum, at 0 K, with the film strained to the substrate. Indices are on the axes of each space group's standard setting. Each crystal was relaxed beforehand in r²SCAN+rVV10 in VASP. The learned potential PET-MAD ranked its faces and endings, and with D3 chose the arrangement, and but for magnetic metals and some other magnets set the film's thinning and inner displacements and each slab's far face, which DFT holds as they are. r²SCAN+rVV10 in our DFT code (PAW, 480 eV, dipole correction) relaxed up to 6 Å on each side of the interface, and the same atoms of each slab alone, for up to three pairs of endings. The values are those of the pair with the highest work of separation less the cost of its two cuts, which is the potential's less what the bare slabs gain in DFT.", "check_against_measurements": {"summary": "The works were compared with published values for 30 pairs. The 6 pairs of solid elements, whose values rest on estimated surface energies, were 0.27 J/m² off (root mean square), but the 24 of a metal on a carbide, nitride or boride, mostly measured as liquid drops and then raised by 28% (the median by which the solid metals' calculated surface energies exceed their liquids' measured surface tensions), were 1.3 J/m² too high on average, and their differences hardly beat predicting none (1.15 against 1.26 J/m²). The work functions of 41 faces, nearly all of elements, were 0.31 eV off, and 0.11 eV too low on average. Works between other compounds, and the distance, are unchecked. About a fifth of the library was added after this comparison: most of its magnets, ordered alloys and semimetals, every crystal of over 24 atoms, and those with Pr, Nd or a noble gas.", "properties": {"work of separation": {"bar": "missed, with an error in a change of 1.18 J/m², against a bar of 0.45 and 1.44 for predicting no change", "least_change_taken_as_resolved": "1.45 J/m²"}, "contact potential": {"bar": "missed, with an error in a change of 0.41 eV, against a bar of 0.30 and 0.82 for predicting no change", "least_change_taken_as_resolved": "0.45 eV"}}}, "warnings": ["Nothing tests how far the two crystals would react in time, or whether this interface could be grown. Other faces, endings or oxygen contents can give very different values."], "substrate": {"formula": "Ta", "space_group": "Im-3m", "lattice_lengths_A": [3.294, 3.294, 3.294], "face": "(111)", "cells_in_the_ending": 1, "outer_planes_before_relaxing": "Ta, Ta at 1.0 Å, Ta at 1.9 Å, Ta at 2.9 Å", "bare_work_function_eV": 3.94}, "film": {"formula": "Ta2C", "space_group": "P-3m1", "lattice_lengths_A": [3.103, 3.103, 4.935], "face": "(0001)", "cells_in_the_ending": 1, "outer_planes_before_relaxing": "Ta, C at 1.3 Å, Ta at 2.5 Å", "on_the_relaxed_bare_face": "each element's outermost atom lies at a depth of 0.0 Å for Ta and 1.2 Å for C", "note": "The lattice lengths are the unstrained crystal's, and the bare levels the strained film's.", "bare_work_function_eV": 5.05}, "fit": "9 cells of Ta₂C(0001) on 4 of Ta(111), with [2-1-10] along [10-1], in 75.2 Å² and 133 atoms; the film is strained by +0.1% and +0.1% in the plane and +0.1% along its normal", "values": {"work_of_separation_J_per_m2": 4.56, "shortest_distance_across_A": 2.59, "contact_potential_eV": 1.11}, "standard_errors": {}, "definitions": {"work_of_separation_J_per_m2": "The energy to part the interface into two relaxed slabs, with the film still strained.", "shortest_distance_across_A": "The shortest distance between an atom of the substrate and one of the film.", "contact_potential_eV": "The film's work function less the substrate's, on the bare faces that join."}, "search": ["the learned potential PET-MAD, with D3's dispersion, relaxed 32 placings, and has a work of separation of 4.93 J/m² for this one", "Ta₂C ends, before relaxing and in one cell of its face, in Ta, C at 1.3 Å, Ta at 2.5 Å"], "other_endings": [], "bonding": "shortest distance across 2.59 Å (Ta–Ta, the film's atom first); contacts within 1.17 times their covalent radii and 0.7 Å of both atoms' shortest: Ta–Ta 23.9 per nm² at 2.59–3.21 Å", "structure": {"cell_A": [[9.317, 0.0, 0.0], [-4.658, 8.069, 0.0], [0.0, 0.0, 38.4]], "symbols": "Ta Ta Ta Ta Ta Ta Ta Ta Ta Ta Ta Ta Ta Ta Ta Ta Ta Ta Ta Ta Ta Ta Ta Ta Ta Ta Ta Ta Ta Ta Ta Ta Ta Ta Ta Ta Ta Ta Ta Ta Ta Ta Ta Ta Ta Ta Ta Ta Ta Ta Ta Ta Ta C Ta Ta C Ta Ta C Ta Ta C Ta Ta C Ta Ta C Ta Ta C Ta Ta C Ta Ta C Ta Ta C Ta Ta C Ta Ta C Ta Ta C Ta Ta C Ta Ta C Ta Ta C Ta Ta C Ta Ta C Ta Ta C Ta Ta C Ta Ta C Ta Ta C Ta Ta C Ta Ta C Ta Ta C Ta Ta C Ta Ta C Ta", "substrate_atoms": 52, "positions_from_the_learned_potential_A": [[0.0, 0.0, 6.54], [2.34, 1.34, 7.28], [0.01, 2.69, 8.02], [-2.33, 4.04, 9.13], [2.33, 1.35, 10.03], [0.0, 2.69, 11.0], [0.0, 0.0, 11.95], [2.33, 1.34, 12.91], [-0.0, 2.69, 13.86], [4.66, 8.07, 14.73], [2.33, 1.34, 15.86], [0.04, 2.72, 16.74], [9.25, 0.04, 17.32], [-2.32, 4.04, 6.54], [0.01, 5.38, 7.28], [-2.32, 6.72, 8.02], [0.0, 0.0, 9.13], [0.0, 5.38, 10.03], [-2.33, 6.72, 11.0], [-2.33, 4.03, 11.95], [-0.01, 5.38, 12.91], [-2.33, 6.72, 13.88], [6.99, 4.03, 14.73], [-0.01, 5.39, 15.86], [-2.33, 6.73, 16.98], [6.98, 3.94, 17.32], [4.66, 0.0, 6.54], [6.99, 1.34, 7.28], [4.67, 2.69, 8.02], [2.33, 4.04, 9.13], [6.99, 1.35, 10.03], [4.66, 2.69, 11.0], [4.66, 0.0, 11.95], [6.99, 1.34, 12.93], [4.66, 2.69, 13.86], [4.66, 0.0, 14.73], [6.99, 1.35, 15.98], [4.62, 2.71, 16.73], [4.73, 0.04, 17.32], [2.33, 4.04, 6.54], [4.66, 5.38, 7.28], [2.34, 6.72, 8.02], [4.66, 0.0, 9.13], [4.66, 5.38, 10.03], [2.33, 6.72, 11.0], [2.33, 4.03, 11.95], [4.67, 5.38, 12.91], [2.33, 6.73, 13.86], [2.33, 4.03, 14.66], [4.67, 5.38, 15.85], [2.33, 6.68, 16.73], [2.33, 4.04, 17.28], [-2.32, 6.73, 31.86], [2.35, 0.45, 30.6], [-0.76, 7.62, 29.35], [-2.32, 6.72, 26.94], [2.34, 0.45, 25.69], [-0.76, 7.62, 24.43], [-2.32, 6.72, 22.09], [2.34, 0.5, 20.82], [-0.81, 7.59, 19.71], [0.79, 6.73, 31.86], [5.45, 0.45, 30.6], [2.35, 7.62, 29.35], [0.79, 6.72, 26.94], [5.45, 0.45, 25.69], [2.34, 7.62, 24.43], [0.82, 6.7, 22.02], [5.44, 0.45, 20.82], [2.34, 7.66, 19.48], [3.9, 6.73, 31.86], [8.56, 0.45, 30.6], [-3.86, 7.62, 29.35], [3.89, 6.72, 26.94], [8.55, 0.45, 25.69], [-3.87, 7.62, 24.43], [3.86, 6.7, 22.02], [8.55, 0.45, 20.82], [-3.83, 7.59, 19.7], [-0.76, 4.04, 31.86], [-0.76, 5.83, 30.6], [0.79, 4.93, 29.35], [-0.76, 4.03, 26.94], [-0.76, 5.83, 25.69], [0.79, 4.93, 24.43], [-0.74, 4.01, 22.02], [-0.73, 5.8, 20.82], [0.74, 4.96, 19.39], [2.34, 4.04, 31.86], [2.35, 5.83, 30.6], [3.9, 4.93, 29.35], [2.34, 4.03, 26.94], [2.34, 5.83, 25.69], [3.89, 4.93, 24.43], [2.34, 4.03, 21.91], [2.34, 5.82, 20.67], [3.93, 4.95, 19.38], [5.45, 4.04, 31.86], [5.45, 5.83, 30.6], [-2.31, 4.93, 29.35], [5.45, 4.03, 26.94], [5.45, 5.83, 25.69], [-2.32, 4.93, 24.43], [5.41, 4.01, 22.02], [5.4, 5.8, 20.82], [-2.32, 4.97, 19.7], [0.79, 1.35, 31.86], [0.79, 3.14, 30.6], [2.35, 2.24, 29.35], [0.79, 1.34, 26.94], [0.79, 3.14, 25.69], [2.34, 2.24, 24.43], [0.78, 1.38, 22.02], [0.79, 3.14, 20.67], [2.34, 2.19, 19.39], [3.9, 1.35, 31.86], [3.9, 3.14, 30.6], [5.45, 2.24, 29.35], [3.89, 1.34, 26.94], [3.89, 3.14, 25.69], [5.45, 2.24, 24.43], [3.89, 1.38, 22.02], [3.89, 3.14, 20.67], [5.48, 2.22, 19.48], [7.0, 1.35, 31.86], [7.0, 3.14, 30.6], [-0.76, 2.24, 29.35], [7.0, 1.34, 26.94], [7.0, 3.14, 25.69], [-0.76, 2.24, 24.43], [7.0, 1.34, 22.02], [7.0, 3.14, 20.82], [-0.8, 2.22, 19.48]], "relaxed_positions_A": [[0.0, 0.0, 6.54], [2.34, 1.34, 7.28], [0.01, 2.69, 8.02], [-2.33, 4.04, 9.13], [2.33, 1.35, 10.03], [0.0, 2.69, 11.0], [0.0, 0.0, 11.95], [2.31, 1.35, 12.91], [-0.02, 2.69, 13.84], [4.65, 8.08, 14.71], [2.32, 1.33, 15.85], [0.06, 2.74, 16.74], [9.19, 0.07, 17.3], [-2.32, 4.04, 6.54], [0.01, 5.38, 7.28], [-2.32, 6.72, 8.02], [0.0, 0.0, 9.13], [0.0, 5.38, 10.03], [-2.33, 6.72, 11.0], [-2.33, 4.03, 11.95], [-0.03, 5.4, 12.9], [-2.36, 6.74, 13.86], [6.98, 4.05, 14.69], [-0.05, 5.41, 15.85], [-2.35, 6.74, 16.98], [6.99, 3.92, 17.3], [4.66, 0.0, 6.54], [6.99, 1.34, 7.28], [4.67, 2.69, 8.02], [2.33, 4.04, 9.13], [6.99, 1.35, 10.03], [4.66, 2.69, 11.0], [4.66, 0.0, 11.95], [6.98, 1.35, 12.92], [4.65, 2.7, 13.86], [4.64, -0.01, 14.69], [6.97, 1.35, 15.94], [4.6, 2.72, 16.73], [4.76, 0.06, 17.3], [2.33, 4.04, 6.54], [4.66, 5.38, 7.28], [2.34, 6.72, 8.02], [4.66, 0.0, 9.13], [4.66, 5.38, 10.03], [2.33, 6.72, 11.0], [2.33, 4.03, 11.95], [4.65, 5.39, 12.91], [2.32, 6.74, 13.84], [2.32, 4.04, 14.67], [4.67, 5.4, 15.85], [2.32, 6.65, 16.74], [2.33, 4.04, 17.29], [-2.36, 6.75, 31.9], [2.3, 0.48, 30.63], [-0.8, 7.65, 29.39], [-2.36, 6.75, 26.98], [2.3, 0.47, 25.72], [-0.81, 7.64, 24.47], [-2.35, 6.74, 22.09], [2.31, 0.5, 20.84], [-0.85, 7.62, 19.67], [0.74, 6.75, 31.9], [5.41, 0.48, 30.63], [2.3, 7.65, 29.39], [0.74, 6.75, 26.98], [5.4, 0.47, 25.72], [2.3, 7.64, 24.47], [0.79, 6.72, 22.02], [5.41, 0.46, 20.83], [2.31, 7.68, 19.51], [3.85, 6.75, 31.9], [8.51, 0.48, 30.63], [-3.91, 7.65, 29.39], [3.85, 6.75, 26.98], [8.51, 0.47, 25.72], [-3.92, 7.64, 24.47], [3.83, 6.72, 22.03], [8.52, 0.46, 20.83], [-3.87, 7.62, 19.68], [-0.81, 4.06, 31.9], [-0.81, 5.86, 30.63], [0.75, 4.96, 29.39], [-0.81, 4.06, 26.98], [-0.81, 5.85, 25.72], [0.74, 4.95, 24.47], [-0.77, 4.03, 22.02], [-0.77, 5.83, 20.83], [0.72, 4.97, 19.41], [2.3, 4.06, 31.9], [2.3, 5.86, 30.63], [3.85, 4.96, 29.39], [2.3, 4.06, 26.98], [2.3, 5.85, 25.72], [3.85, 4.95, 24.47], [2.31, 4.05, 21.95], [2.31, 5.84, 20.71], [3.88, 4.97, 19.42], [5.4, 4.06, 31.9], [5.41, 5.86, 30.63], [-2.36, 4.96, 29.39], [5.4, 4.06, 26.98], [5.4, 5.85, 25.72], [-2.36, 4.95, 24.47], [5.39, 4.03, 22.03], [5.38, 5.83, 20.84], [-2.36, 5.0, 19.67], [0.74, 1.37, 31.9], [0.75, 3.17, 30.63], [2.3, 2.27, 29.39], [0.74, 1.37, 26.98], [0.74, 3.16, 25.72], [2.3, 2.26, 24.47], [0.75, 1.39, 22.03], [0.76, 3.16, 20.71], [2.3, 2.23, 19.42], [3.85, 1.37, 31.9], [3.85, 3.17, 30.63], [5.41, 2.27, 29.39], [3.85, 1.37, 26.98], [3.85, 3.16, 25.72], [5.4, 2.26, 24.47], [3.87, 1.39, 22.03], [3.85, 3.16, 20.71], [5.44, 2.24, 19.51], [6.96, 1.37, 31.9], [6.96, 3.17, 30.63], [-0.8, 2.27, 29.39], [6.95, 1.37, 26.98], [6.95, 3.16, 25.72], [-0.81, 2.26, 24.47], [6.97, 1.36, 22.04], [6.96, 3.16, 20.83], [-0.84, 2.24, 19.51]], "largest_force_eV_per_A": 0.042}, "run_times": ["structure search with the learned potential PET-MAD and D3 (133 atoms): 125 s on 16 vCPUs (AMD EPYC).", "r²SCAN+rVV10 relaxation of a slab in our DFT code, 3 runs (52 to 133 atoms): 47 to 215 s each on 16 vCPUs (AMD EPYC, Intel Xeon).", "r²SCAN+rVV10 single point of a slab in our DFT code, 3 runs (52 to 133 atoms): 25 to 310 s each on 16 vCPUs (AMD EPYC, Intel Xeon)."]}